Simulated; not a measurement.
{"formula": "Al5Sb3Se3", "space_group": "Pmm2", "property": "dielectric response", "method": {"name": "r²SCAN perturbation theory for the field, and r²SCAN+rVV10 finite displacements for the vibrations, at 0 K", "program": "dft", "known_error": "In our tests against measurements, in r²SCAN, electronic permittivities of main-group and closed-shell compounds were typically 4% too high (65 crystals), and static ones under 20 were 4% off (85, mostly measured at room temperature)."}, "notes": ["In our tests on crystals that have gaps under 1.5 eV and no Pb or Bi, the electronic permittivity was up to 40% off.", "The indices and the reflectance, at normal incidence, hold well below the gap and above the vibrations, and the polarisability is by Clausius and Mossotti's relation. A single permittivity is a mean over directions, and the single index and the reflectance follow from the mean electronic permittivity. The principal indices are listed lowest first, and the birefringence is their spread.", "Tensors have x along a and y in the plane of a and b, and a Born tensor is that of the atom at its site's listed position, with a row for each direction of the field. An element's sites are numbered in the structure's order.", "The listed frequencies are harmonic, at Γ and transverse, with each degenerate set given once. Stability away from Γ wasn't calculated.", "The static permittivity is for a cell that keeps its shape, so it leaves out any part from a piezoelectric strain.", "The values leave out spin–orbit coupling.", "The remaining notes are on the crystal's structure and ground state.", "Without spin–orbit coupling, a narrow gap in r²SCAN+rVV10 of a compound of Sb, Te, Hg or Tl can be too wide as well as too narrow."], "caution": "Some of these results are doubtful; see the notes after them.", "values": {"static_permittivity": 9.71, "electronic_permittivity": 7.4, "ionic_permittivity": 2.32, "refractive_index": 2.72, "principal_refractive_indices": [2.672, 2.731, 2.754], "birefringence": 0.082, "reflectance_below_the_gap": 0.214, "electronic_polarisability_Å3_per_formula_unit": 50.0, "static_permittivity_tensor": [[10.8, 0, 0], [0, 9.09, 0], [0, 0, 9.24]], "electronic_permittivity_tensor": [[7.59, 0, 0], [0, 7.14, 0], [0, 0, 7.46]], "born_charges_e": [{"site": "Al1", "mean": 1.6, "tensor": [[1.72, 0, 0], [0, 1.36, 0], [0, 0, 1.73]]}, {"site": "Al2", "mean": 2.64, "tensor": [[2.8, 0, 0], [0, 3.14, -0.72], [0, 0.79, 1.97]]}, {"site": "Al3", "mean": 1.94, "tensor": [[1.86, 0, 0], [0, 1.74, -0.03], [0, -0.03, 2.22]]}, {"site": "Sb1", "mean": -1.53, "tensor": [[-1.65, 0, 0], [0, -1.33, 0], [0, 0, -1.61]]}, {"site": "Sb2", "mean": -1.56, "tensor": [[-1.54, 0, 0], [0, -1.41, -0.06], [0, -0.23, -1.73]]}, {"site": "Se1", "mean": -1.99, "tensor": [[-0.98, 0, 0], [0, -3.69, 0], [0, 0, -1.31]]}, {"site": "Se2", "mean": -2.05, "tensor": [[-2.66, 0, 0], [0, -1.64, 0.7], [0, 0.38, -1.86]]}], "infrared_active_frequencies_cm-1": [49, 55, 63, 79, 81, 81, 93, 111, 121, 124, 141, 173, 177, 240, 306, 313, 315, 315, 323, 330, 335, 336, 339, 361, 399, 414], "permittivity_that_each_adds": [0.14, 0.02, 0.02, 0.05, 0.05, 0.04, 0.0, 0.02, 0.05, 0.0, 0.0, 0.01, 0.0, 0.6, 0.03, 0.0, 0.01, 0.01, 0.45, 0.26, 0.0, 0.2, 0.17, 0.01, 0.16, 0.02], "other_optical_frequencies_cm-1": [44, 83, 244, 326], "highest_polar_longitudinal_frequency_cm-1": 418}, "structure": {"cell": {"a": 4.148, "b": 12.417, "c": 5.975}, "sites": [["Al", "1a", 0, 0, 0], ["Al", "2g", 0, 0.3501, 0.0463], ["Al", "2h", 0.5, 0.1816, 0.5038], ["Sb", "1c", 0.5, 0, 0.2687], ["Sb", "2g", 0, 0.1823, 0.7712], ["Se", "1b", 0, 0.5, 0.8143], ["Se", "2h", 0.5, 0.3457, 0.284]], "relaxed_in": "r²SCAN+rVV10", "starting_structure": "a calculated one from the Alexandria database"}, "ground_state": {"method": "r²SCAN+rVV10", "program": "dft", "energy_above_hull_meV_per_atom": 48, "magnetic_order": "none"}, "notes_on_the_results": {"notes": ["The least direct gap is only 1.07 eV in r²SCAN+rVV10, whose gaps are usually too narrow, so the electronic permittivity and the figures that grow with it may be too large. In our tests r²SCAN's ε∞ was 7% above measurement in GaAs, but 29% in Cu₂O, whose band edge has d states.", "Of the 2.32 that the ions add to the mean permittivity, 0.60 comes from the vibration at 240 cm⁻¹ (kinetic energy 71% Al and 29% Se), 0.45 from that at 323 cm⁻¹ (82% Al and 15% Sb) and 0.26 from that at 330 cm⁻¹ (83% Al and 17% Sb). The lowest vibration that adds 0.1 or more is at 49 cm⁻¹ (75% Se and 20% Sb), and adds 0.14. The polar vibrations' mean frequency, weighted by what each adds and taken over inverse squares, is 141 cm⁻¹.", "The lowest optical vibration's kinetic energy is 50% Sb, 30% Se and 20% Al, and the highest one's 87% Al and 12% Se."]}, "run_times": {"this_property": ["r²SCAN+rVV10 finite-difference Γ-point phonons with their ground state (11 atoms, 72 k-points): 83 s on 16 vCPUs (Intel Xeon).", "r²SCAN DFPT permittivity and Born charges with their ground state (11 atoms, 72 k-points, 200-point k-mesh for the density and further k-points of its own for the field's response): 38 s on 16 vCPUs (AMD EPYC).", "Together these used 32 vCPU-minutes."]}}